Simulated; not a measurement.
{"formula": "CuSe", "space_group": "F-43m", "property": "orbital make-up of the electronic states", "method": {"name": "r²SCAN, with Löwdin's projections of the states", "program": "our DFT code", "known_error": "In our tests on 61 crystals, our DFT code and VASP agreed within 0.05 eV on a centre and 1 point on a share nine times in ten, but another choice of orbitals often changes a share by 10 to 60% of itself, and typically moves a centre by 0.1 eV, or by 0.3 for an early metal's d and 0.7 for a metal's p."}, "notes": ["Our DFT code projects the states on free atoms' orbitals, made orthogonal by Löwdin's method, and our own script averages over energy, so counts and shares are approximate.", "A shell's centre is the mean energy of the middle 80% of its filled states, over all its element's atoms, and its marks are the means around their 10% and 90% points. Its count includes its share of the bonds, so a formally empty shell has one too.", "Energies are from the Fermi level, and states are counted down to −12 eV, or −17 for Se 4p. A shell may have gaps between its marks, so its centre is a mean and needn't be a level. Weight in a distant band can pull a mark far out, and the centre too.", "Densities of states are of both spins, and are converged to about 5%, except beside narrow peaks and in dips. Those at the Fermi level are averaged over about 0.1 eV, so beside a steep edge they take in its tail.", "The rest of the states lies in shells that aren't named, such as most elements' outer s, or in no orbital, as between the atoms. Most metals' empty p shells aren't projected on, so their neighbours' counts and shares take in part of that weight.", "These states are calculated without spin–orbit coupling, which would split Se 4p."], "structure": {"cell": {"a": 5.44}, "sites": [["Cu", "4a", 0, 0, 0], ["Se", "4c", 0.25, 0.25, 0.25]], "relaxed_in": "r²SCAN", "starting_structure": "a calculated one from the Alexandria database"}, "values": {"filled_shells": {"Cu 3d": {"electrons_per_atom": 9.6, "centre_eV": -2.65, "lower_mark_eV": -4.0, "upper_mark_eV": -1.2}, "Se 4p": {"electrons_per_atom": 4.7, "centre_eV": -3.2, "lower_mark_eV": -5.1, "upper_mark_eV": -0.5}}, "states_at_the_fermi_level_per_eV_per_atom": 0.81, "mean_states_per_eV_per_atom_in_ranges_from_the_fermi_level": {"−1.5 to 0 eV": 0.95, "−0.3 to 0 eV": 0.84, "0 to 0.3 eV": 0.73, "0 to 1.5 eV": 0.33}, "shares_at_the_fermi_level_percent": {"Se 4p": 61, "Cu 3d": 35, "the rest": 4}, "states_at_the_fermi_level_per_eV_per_atom_of_its_element": {"Cu 3d": 0.56, "Se 4p": 0.99}}, "ground_state": {"method": "r²SCAN", "program": "our DFT code", "energy_above_hull_meV_per_atom": 15, "magnetic_order": "none"}, "notes_on_the_results": {"notes": ["Within 1.5 eV of the Fermi level the density of states, per eV and atom and averaged over about 0.1 eV, is highest (1.13) at −1.20 eV. It stays above half of that from −2.78 to +0.28 eV, which reaches beyond those 1.5 eV. Within 1.5 eV of the Fermi level it is lowest (0.000) at the upper end of that range.", "The remaining notes are on the crystal's structure and ground state.", "The crystal lies 15 meV per atom above another structure of this formula, one from our own calculations in space group P-3m1."]}, "run_times": {"this_property": ["Our DFT code, r²SCAN single point with density of states (2 atoms, 11×11×11 k-mesh, 21×21×21 k-mesh for the density of states): 21 s on 4 vCPUs (Intel Xeon)."]}}